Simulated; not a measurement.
{"material": "amorphous Hf₀.₆Sc₀.₄O₁.₃₁N₀.₃₃ on 4H-SiC", "family": "amorphous insulators on GaN and silicon carbide", "design": {"channel": "4H-SiC", "host": "Hf", "guest": "Sc", "share": 0.4, "nitrogen": 0.2}, "what": "one periodic stack of amorphous Hf₀.₆Sc₀.₄O₁.₃₁N₀.₃₃ and 4H-SiC(0001), with two interfaces", "formula": "Hf23Sc15C120H24N15O58Si120", "method": "Quenched from the melt with the learned potential PET-MAD, and partly relaxed in r²SCAN with the channel's inner planes held. The barriers use this stack's line-up, HSE06 edges for the channel, and dielectric-dependent PBE0 edges for the vibrating glass. The channel is two mirrored halves, whose backs are capped with hydrogen and face each other across a gap.", "check_against_measurements": {"summary": "Barriers for holes were compared with 18 photoemission values from three groups, mostly of simple oxides on GaN. A change of insulator within one group's values was 0.63 eV off, against 1.03 eV for predicting no change, but among the metal oxides alone it was hardly better than predicting no change. Barriers for electrons failed the same check (1.6 eV off, no better than no change), and oxynitrides, the interface's own dipole and the other properties are unchecked.", "properties": {"barrier for holes": {"bar": "missed, with an error in a change of 0.63 eV, where 0.5 was allowed and predicting no change gives 1.03", "least_change_taken_as_resolved": "0.65 eV"}}, "failed": {"barrier for electrons": "an error in a change of 1.63 eV, against a bar of 0.50 and 1.60 for predicting no change"}}, "known_limit": "Against 12 measured cases on GaN and SiC, ten of this method's conduction edges were within about 0.8 eV, as often high as low. MgO's was about 3 eV too low, and that of an oxide of Al and Ti 1.5 eV too high. So a change in the barrier for electrons between insulators was no better than predicting none.", "caveats": ["By our own rule, a cell is partly crystallised if its cations' strongest Bragg peak is over half a perfect crystal's. Glassy ones have 0.15 to 0.4 of it, and some lie between.", "The hybrid's gaps of these glasses can miss those of real films by about 2 eV either way. Silica's is 9.9 eV against a measured 8.9 (Afanas'ev and Stesmans, 2000), and MgO's barriers on GaN are 2.3 eV for holes and 0.1 for electrons, against a measured 1.2 and 2.8 (Supardan and colleagues, 2019)."], "against_photoemission": "This very pair wasn't compared. In the check's HfO₂ on 4H-SiC, the insulator's conduction edge over the channel's valence edge is 0.23 eV above one group's measured value, and the barrier for holes is 0.57 eV above one group's measured value. Nitrogen moves the valence edge, and this design may miss by another amount.", "quench_ps": 13.8, "partly_crystallised": false, "strongest_bragg_peak_of_the_cations": 0.415, "barriers_ev": {"electrons": -0.033, "holes": 1.48}, "r2scan_gap_at_one_k_point_ev": 2.458, "largest_force_left_ev_angstrom": 0.036, "structure_from_learned_potential": {"lattice_angstrom": [[9.228, 5.328, 0.0], [-9.228, 5.328, 0.0], [0.0, 0.0, 43.91]], "sites_fractional": [["Si", 0.9956, 0.5018, 0.6255], ["Si", 0.1631, 0.8373, 0.6233], ["Si", 0.9965, 0.0047, 0.623], ["Si", 0.1607, 0.3373, 0.6234], ["Si", 0.3329, 0.6684, 0.6239], ["Si", 0.3259, 0.1704, 0.6246], ["Si", 0.4937, 0.5008, 0.626], ["Si", 0.6628, 0.8365, 0.6239], ["Si", 0.4938, 0.0037, 0.6257], ["Si", 0.6611, 0.3343, 0.6261], ["Si", 0.8314, 0.6722, 0.6239], ["Si", 0.8291, 0.1698, 0.6226], ["C", 0.1643, 0.6691, 0.6106], ["C", 0.3284, 0.0034, 0.61], ["C", 0.1618, 0.1708, 0.6095], ["C", 0.3305, 0.5011, 0.6098], ["C", 0.4972, 0.837, 0.6101], ["C", 0.496, 0.3362, 0.6108], ["C", 0.6621, 0.6677, 0.6111], ["C", 0.8293, 0.002, 0.6094], ["C", 0.6621, 0.1691, 0.61], ["C", 0.8293, 0.5031, 0.6108], ["C", 0.9968, 0.8367, 0.6094], ["C", 0.9957, 0.3369, 0.6093], ["Si", 0.1663, 0.667, 0.5672], ["Si", 0.3328, 0.0007, 0.5671], ["Si", 0.1661, 0.1675, 0.5667], ["Si", 0.3332, 0.5, 0.5668], ["Si", 0.4995, 0.8342, 0.5671], ["Si", 0.4994, 0.3339, 0.5675], ["Si", 0.6655, 0.6662, 0.5672], ["Si", 0.8324, 0.0001, 0.5665], ["Si", 0.6655, 0.1672, 0.5671], ["Si", 0.8326, 0.5003, 0.5674], ["Si", 0.9995, 0.8336, 0.5665], ["Si", 0.9993, 0.3343, 0.5666], ["C", 0.1667, 0.5, 0.5526], ["C", 0.3333, 0.8333, 0.5526], ["C", 0.1667, 1.0, 0.5526], ["C", 0.3333, 0.3333, 0.5526], ["C", 0.5, 0.6667, 0.5526], ["C", 0.5, 0.1667, 0.5526], ["C", 0.6667, 0.5, 0.5526], ["C", 0.8333, 0.8333, 0.5526], ["C", 0.6667, 1.0, 0.5526], ["C", 0.8333, 0.3333, 0.5526], ["C", 0.0, 0.6667, 0.5526], ["C", 0.0, 0.1667, 0.5526], ["Si", 0.1667, 0.5, 0.5094], ["Si", 0.3333, 0.8333, 0.5094], ["Si", 0.1667, 1.0, 0.5094], ["Si", 0.3333, 0.3333, 0.5094], ["Si", 0.5, 0.6667, 0.5094], ["Si", 0.5, 0.1667, 0.5094], ["Si", 0.6667, 0.5, 0.5094], ["Si", 0.8333, 0.8333, 0.5094], ["Si", 0.6667, 1.0, 0.5094], ["Si", 0.8333, 0.3333, 0.5094], ["Si", 0.0, 0.6667, 0.5094], ["Si", 0.0, 0.1667, 0.5094], ["C", 0.1667, 0.6667, 0.4951], ["C", 0.3333, 0.0, 0.4951], ["C", 0.1667, 0.1667, 0.4951], ["C", 0.3333, 0.5, 0.4951], ["C", 0.5, 0.8333, 0.4951], ["C", 0.5, 0.3333, 0.4951], ["C", 0.6667, 0.6667, 0.4951], ["C", 0.8333, 0.0, 0.4951], ["C", 0.6667, 0.1667, 0.4951], ["C", 0.8333, 0.5, 0.4951], ["C", 0.0, 0.8333, 0.4951], ["C", 0.0, 0.3333, 0.4951], ["Si", 0.1667, 0.6667, 0.4521], ["Si", 0.3333, 0.0, 0.4521], ["Si", 0.1667, 0.1667, 0.4521], ["Si", 0.3333, 0.5, 0.4521], ["Si", 0.5, 0.8333, 0.4521], ["Si", 0.5, 0.3333, 0.4521], ["Si", 0.6667, 0.6667, 0.4521], ["Si", 0.8333, 0.0, 0.4521], ["Si", 0.6667, 0.1667, 0.4521], ["Si", 0.8333, 0.5, 0.4521], ["Si", 0.0, 0.8333, 0.4521], ["Si", 0.0, 0.3333, 0.4521], ["C", 1.0, 0.5, 0.4379], ["C", 0.1667, 0.8333, 0.4379], ["C", 0.0, 0.0, 0.4379], ["C", 0.1667, 0.3333, 0.4379], ["C", 0.3333, 0.6667, 0.4379], ["C", 0.3333, 0.1667, 0.4379], ["C", 0.5, 0.5, 0.4379], ["C", 0.6667, 0.8333, 0.4379], ["C", 0.5, 1.0, 0.4379], ["C", 0.6667, 0.3333, 0.4379], ["C", 0.8333, 0.6667, 0.4379], ["C", 0.8333, 0.1667, 0.4379], ["Si", 1.0, 0.5, 0.3947], ["Si", 0.1667, 0.8333, 0.3947], ["Si", 0.0, 0.0, 0.3947], ["Si", 0.1667, 0.3333, 0.3947], ["Si", 0.3333, 0.6667, 0.3947], ["Si", 0.3333, 0.1667, 0.3947], ["Si", 0.5, 0.5, 0.3947], ["Si", 0.6667, 0.8333, 0.3947], ["Si", 0.5, 1.0, 0.3947], ["Si", 0.6667, 0.3333, 0.3947], ["Si", 0.8333, 0.6667, 0.3947], ["Si", 0.8333, 0.1667, 0.3947], ["C", 0.1667, 0.6667, 0.3804], ["C", 0.3333, 0.0, 0.3804], ["C", 0.1667, 0.1667, 0.3804], ["C", 0.3333, 0.5, 0.3804], ["C", 0.5, 0.8333, 0.3804], ["C", 0.5, 0.3333, 0.3804], ["C", 0.6667, 0.6667, 0.3804], ["C", 0.8333, 0.0, 0.3804], ["C", 0.6667, 0.1667, 0.3804], ["C", 0.8333, 0.5, 0.3804], ["C", 0.0, 0.8333, 0.3804], ["C", 0.0, 0.3333, 0.3804], ["H", 0.1667, 0.6667, 0.356], ["H", 0.3333, 0.0, 0.356], ["H", 0.1667, 0.1667, 0.356], ["H", 0.3333, 0.5, 0.356], ["H", 0.5, 0.8333, 0.356], ["H", 0.5, 0.3333, 0.356], ["H", 0.6667, 0.6667, 0.356], ["H", 0.8333, 0.0, 0.356], ["H", 0.6667, 0.1667, 0.356], ["H", 0.8333, 0.5, 0.356], ["H", 0.0, 0.8333, 0.356], ["H", 0.0, 0.3333, 0.356], ["Si", 0.0038, 0.5021, 0.9982], ["Si", 0.1681, 0.8322, 0.9998], ["Si", 0.0015, 0.0009, 0.9989], ["Si", 0.1686, 0.3363, 0.9999], ["Si", 0.3368, 0.668, 0.9997], ["Si", 0.3357, 0.1678, 0.0003], ["Si", 0.5003, 0.5, 0.9983], ["Si", 0.6684, 0.8356, 0.9999], ["Si", 0.5042, 0.0021, 0.0011], ["Si", 0.6691, 0.3354, 0.0004], ["Si", 0.8331, 0.6678, 0.9988], ["Si", 0.8367, 0.1711, 0.9996], ["C", 0.1692, 0.6683, 0.0141], ["C", 0.3338, 0.0004, 0.0139], ["C", 0.1684, 0.1671, 0.0137], ["C", 0.3357, 0.501, 0.014], ["C", 0.5032, 0.8349, 0.0144], ["C", 0.5011, 0.334, 0.0139], ["C", 0.6671, 0.6676, 0.0134], ["C", 0.8353, 0.0015, 0.0137], ["C", 0.6694, 0.1698, 0.0147], ["C", 0.8352, 0.5025, 0.0134], ["C", 0.0011, 0.8335, 0.0133], ["C", 0.0025, 0.3358, 0.0143], ["Si", 0.1668, 0.6667, 0.057], ["Si", 0.333, 0.9998, 0.0573], ["Si", 0.1668, 0.1666, 0.0571], ["Si", 0.3338, 0.5002, 0.057], ["Si", 0.5008, 0.8334, 0.0574], ["Si", 0.5, 0.3336, 0.0572], ["Si", 0.6666, 0.6668, 0.0569], ["Si", 0.8337, 0.0002, 0.057], ["Si", 0.6674, 0.1674, 0.0575], ["Si", 0.8338, 0.5007, 0.0568], ["Si", 1.0, 0.8331, 0.0569], ["Si", 0.0006, 0.334, 0.0571], ["C", 0.1667, 0.5, 0.0716], ["C", 0.3333, 0.8333, 0.0716], ["C", 0.1667, 1.0, 0.0716], ["C", 0.3333, 0.3333, 0.0716], ["C", 0.5, 0.6667, 0.0716], ["C", 0.5, 0.1667, 0.0716], ["C", 0.6667, 0.5, 0.0716], ["C", 0.8333, 0.8333, 0.0716], ["C", 0.6667, 1.0, 0.0716], ["C", 0.8333, 0.3333, 0.0716], ["C", 0.0, 0.6667, 0.0716], ["C", 0.0, 0.1667, 0.0716], ["Si", 0.1667, 0.5, 0.1147], ["Si", 0.3333, 0.8333, 0.1147], ["Si", 0.1667, 1.0, 0.1147], ["Si", 0.3333, 0.3333, 0.1147], ["Si", 0.5, 0.6667, 0.1147], ["Si", 0.5, 0.1667, 0.1147], ["Si", 0.6667, 0.5, 0.1147], ["Si", 0.8333, 0.8333, 0.1147], ["Si", 0.6667, 1.0, 0.1147], ["Si", 0.8333, 0.3333, 0.1147], ["Si", 0.0, 0.6667, 0.1147], ["Si", 0.0, 0.1667, 0.1147], ["C", 0.1667, 0.6667, 0.129], ["C", 0.3333, 0.0, 0.129], ["C", 0.1667, 0.1667, 0.129], ["C", 0.3333, 0.5, 0.129], ["C", 0.5, 0.8333, 0.129], ["C", 0.5, 0.3333, 0.129], ["C", 0.6667, 0.6667, 0.129], ["C", 0.8333, 0.0, 0.129], ["C", 0.6667, 0.1667, 0.129], ["C", 0.8333, 0.5, 0.129], ["C", 0.0, 0.8333, 0.129], ["C", 0.0, 0.3333, 0.129], ["Si", 0.1667, 0.6667, 0.172], ["Si", 0.3333, 0.0, 0.172], ["Si", 0.1667, 0.1667, 0.172], ["Si", 0.3333, 0.5, 0.172], ["Si", 0.5, 0.8333, 0.172], ["Si", 0.5, 0.3333, 0.172], ["Si", 0.6667, 0.6667, 0.172], ["Si", 0.8333, 0.0, 0.172], ["Si", 0.6667, 0.1667, 0.172], ["Si", 0.8333, 0.5, 0.172], ["Si", 0.0, 0.8333, 0.172], ["Si", 0.0, 0.3333, 0.172], ["C", 1.0, 0.5, 0.1862], ["C", 0.1667, 0.8333, 0.1862], ["C", 0.0, 0.0, 0.1862], ["C", 0.1667, 0.3333, 0.1862], ["C", 0.3333, 0.6667, 0.1862], ["C", 0.3333, 0.1667, 0.1862], ["C", 0.5, 0.5, 0.1862], ["C", 0.6667, 0.8333, 0.1862], ["C", 0.5, 1.0, 0.1862], ["C", 0.6667, 0.3333, 0.1862], ["C", 0.8333, 0.6667, 0.1862], ["C", 0.8333, 0.1667, 0.1862], ["Si", 1.0, 0.5, 0.2294], ["Si", 0.1667, 0.8333, 0.2294], ["Si", 0.0, 0.0, 0.2294], ["Si", 0.1667, 0.3333, 0.2294], ["Si", 0.3333, 0.6667, 0.2294], ["Si", 0.3333, 0.1667, 0.2294], ["Si", 0.5, 0.5, 0.2294], ["Si", 0.6667, 0.8333, 0.2294], ["Si", 0.5, 1.0, 0.2294], ["Si", 0.6667, 0.3333, 0.2294], ["Si", 0.8333, 0.6667, 0.2294], ["Si", 0.8333, 0.1667, 0.2294], ["C", 0.1667, 0.6667, 0.2437], ["C", 0.3333, 0.0, 0.2437], ["C", 0.1667, 0.1667, 0.2437], ["C", 0.3333, 0.5, 0.2437], ["C", 0.5, 0.8333, 0.2437], ["C", 0.5, 0.3333, 0.2437], ["C", 0.6667, 0.6667, 0.2437], ["C", 0.8333, 0.0, 0.2437], ["C", 0.6667, 0.1667, 0.2437], ["C", 0.8333, 0.5, 0.2437], ["C", 0.0, 0.8333, 0.2437], ["C", 0.0, 0.3333, 0.2437], ["H", 0.1667, 0.6667, 0.2681], ["H", 0.3333, 0.0, 0.2681], ["H", 0.1667, 0.1667, 0.2681], ["H", 0.3333, 0.5, 0.2681], ["H", 0.5, 0.8333, 0.2681], ["H", 0.5, 0.3333, 0.2681], ["H", 0.6667, 0.6667, 0.2681], ["H", 0.8333, 0.0, 0.2681], ["H", 0.6667, 0.1667, 0.2681], ["H", 0.8333, 0.5, 0.2681], ["H", 0.0, 0.8333, 0.2681], ["H", 0.0, 0.3333, 0.2681], ["Hf", 0.1031, 0.1075, 0.8145], ["O", 0.9969, 0.0008, 0.6603], ["O", 0.1865, 0.5492, 0.8932], ["O", 0.1498, 0.8331, 0.6617], ["O", 0.7397, 0.8016, 0.8445], ["Hf", 0.3072, 0.4216, 0.6968], ["Hf", 0.636, 0.1452, 0.8711], ["N", 0.0065, 0.5033, 0.9597], ["O", 0.0794, 0.9939, 0.854], ["O", 0.3373, 0.2976, 0.9025], ["O", 0.4221, 0.6064, 0.8396], ["O", 0.0831, 0.4496, 0.8311], ["Sc", 0.4681, 0.4791, 0.8702], ["O", 0.3416, 0.1688, 0.9608], ["O", 0.8451, 0.8501, 0.7187], ["O", 0.2868, 0.7752, 0.7283], ["Sc", 0.7021, 0.2392, 0.7474], ["O", 0.1015, 0.2462, 0.7151], ["O", 0.3457, 0.8292, 0.9089], ["O", 0.9319, 0.4558, 0.7814], ["O", 0.2377, 0.5967, 0.7791], ["O", 0.5092, 0.1143, 0.7293], ["Sc", 0.187, 0.6367, 0.9347], ["Sc", 0.0651, 0.573, 0.7443], ["N", 0.6024, 0.4739, 0.8339], ["Hf", 0.0158, 0.8743, 0.6896], ["O", 0.6867, 0.5472, 0.7156], ["O", 0.1871, 0.0005, 0.9123], ["O", 0.6737, 0.8382, 0.961], ["O", 0.8668, 0.3968, 0.721], ["O", 0.8387, 0.6874, 0.6628], ["Hf", 0.994, 0.8161, 0.9314], ["Sc", 0.2689, 0.4493, 0.8107], ["Hf", 0.9747, 0.3127, 0.6923], ["O", 0.3673, 0.2991, 0.7241], ["Hf", 0.1199, 0.6496, 0.8097], ["O", 0.9945, 0.6894, 0.7159], ["Sc", 0.4411, 0.2647, 0.8113], ["O", 0.8295, 0.8302, 0.9097], ["O", 0.7403, 0.258, 0.8294], ["Hf", 0.163, 0.1805, 0.9353], ["N", 0.4904, 0.0113, 0.6644], ["Hf", 0.4232, 0.7279, 0.7517], ["N", 0.7618, 0.6377, 0.7822], ["N", 0.5095, 0.4956, 0.9594], ["Hf", 0.3944, 0.7502, 0.8712], ["O", 0.8336, 0.6807, 0.9606], ["O", 0.1084, 0.2721, 0.7849], ["Hf", 0.2875, 0.1271, 0.8723], ["Hf", 0.6242, 0.6611, 0.8126], ["Hf", 0.3687, 0.9924, 0.9328], ["N", 0.6555, 0.3364, 0.6652], ["Hf", 0.6252, 0.6647, 0.9304], ["O", 0.4431, 0.4967, 0.7853], ["Sc", 0.6515, 0.0018, 0.6849], ["O", 0.0175, 0.6731, 0.9055], ["N", 0.8323, 0.173, 0.9608], ["O", 0.6691, 0.3362, 0.9619], ["O", 0.9662, 0.9892, 0.7691], ["Hf", 0.871, 0.9765, 0.8676], ["O", 0.6004, 0.8637, 0.7221], ["Hf", 0.5218, 0.3406, 0.9322], ["Sc", 0.5965, 0.977, 0.8081], ["Hf", 0.7826, 0.9741, 0.7483], ["O", 0.172, 0.3292, 0.9626], ["Sc", 0.3142, 0.9637, 0.7546], ["O", 0.8327, 0.1672, 0.6604], ["O", 0.8064, 0.1329, 0.7189], ["N", 0.5405, 0.9423, 0.8516], ["O", 0.7414, 0.0399, 0.8947], ["O", 0.317, 0.1756, 0.6615], ["Sc", 0.5425, 0.4665, 0.7489], ["O", 0.1005, 0.7637, 0.7743], ["N", 0.2664, 0.1115, 0.7831], ["O", 0.1704, 0.8337, 0.9608], ["O", 0.3416, 0.6705, 0.9631], ["N", 0.003, 0.0014, 0.9592], ["O", 0.4276, 0.9058, 0.7807], ["O", 0.6252, 0.5041, 0.9035], ["Sc", 0.1951, 0.6855, 0.6846], ["O", 0.0083, 0.1256, 0.9049], ["Sc", 0.9305, 0.7778, 0.7563], ["O", 0.8404, 0.3496, 0.8903], ["Hf", 0.0111, 0.5328, 0.8743], ["O", 0.3348, 0.6624, 0.6612], ["N", 0.9126, 0.1051, 0.8309], ["Hf", 0.7622, 0.4755, 0.808], ["O", 0.1518, 0.3443, 0.6608], ["O", 0.1574, 0.9876, 0.7239], ["N", 0.5023, 0.1596, 0.905], ["O", 0.4967, 0.6599, 0.8974], ["O", 0.4826, 0.5092, 0.6642], ["Hf", 0.1742, 0.1611, 0.7472], ["Hf", 0.8154, 0.5045, 0.6878], ["O", 0.2233, 0.7354, 0.847], ["Sc", 0.8426, 0.3439, 0.9381], ["N", 0.4508, 0.5837, 0.7247], ["Hf", 0.8263, 0.0196, 0.9352], ["O", 0.6638, 0.8403, 0.6616], ["O", 0.5031, 0.0048, 0.9643], ["N", 0.9926, 0.5, 0.6648], ["O", 0.6093, 0.329, 0.7759], ["N", 0.2805, 0.2769, 0.8382], ["O", 0.6231, 0.8257, 0.7809], ["Hf", 0.9213, 0.2721, 0.8089], ["O", 0.1552, 0.5022, 0.7117], ["Sc", 0.4692, 0.1709, 0.6863], ["Sc", 0.6305, 0.69, 0.696], ["O", 0.7607, 0.1246, 0.7767], ["O", 0.939, 0.593, 0.8354], ["O", 0.4449, 0.1419, 0.8454]]}, "structure_after_r2scan": {"lattice_angstrom": [[9.228, 5.328, 0.0], [-9.228, 5.328, 0.0], [0.0, 0.0, 43.91]], "sites_fractional": [["Si", 0.997, 0.4984, 0.6255], ["Si", 0.1642, 0.8344, 0.6235], ["Si", 0.9976, 0.0019, 0.6233], ["Si", 0.1618, 0.3344, 0.6233], ["Si", 0.3342, 0.6667, 0.6238], ["Si", 0.3275, 0.169, 0.6247], ["Si", 0.4946, 0.4987, 0.6257], ["Si", 0.6638, 0.8339, 0.624], ["Si", 0.4953, 0.0012, 0.6256], ["Si", 0.6612, 0.331, 0.626], ["Si", 0.832, 0.6693, 0.624], ["Si", 0.8297, 0.1666, 0.6227], ["C", 0.1652, 0.6669, 0.6106], ["C", 0.3293, 0.0017, 0.6103], ["C", 0.1628, 0.1683, 0.6097], ["C", 0.3311, 0.4991, 0.6099], ["C", 0.4984, 0.8348, 0.6101], ["C", 0.4968, 0.3342, 0.6107], ["C", 0.6632, 0.6657, 0.6111], ["C", 0.8304, 0.9996, 0.6096], ["C", 0.6633, 0.1669, 0.61], ["C", 0.8304, 0.5007, 0.6111], ["C", 0.9977, 0.8342, 0.6096], ["C", 0.9964, 0.3336, 0.6095], ["Si", 0.1663, 0.6665, 0.5671], ["Si", 0.3329, 0.0004, 0.5671], ["Si", 0.1662, 0.167, 0.5667], ["Si", 0.3332, 0.4995, 0.5669], ["Si", 0.4998, 0.834, 0.5671], ["Si", 0.4995, 0.3336, 0.5674], ["Si", 0.6656, 0.6659, 0.5672], ["Si", 0.8326, 0.9998, 0.5666], ["Si", 0.6658, 0.1667, 0.5671], ["Si", 0.8326, 0.4998, 0.5674], ["Si", 0.9997, 0.8333, 0.5666], ["Si", 0.9993, 0.3336, 0.5667], ["C", 0.1667, 0.5, 0.5526], ["C", 0.3333, 0.8333, 0.5526], ["C", 0.1667, 1.0, 0.5526], ["C", 0.3333, 0.3333, 0.5526], ["C", 0.5, 0.6667, 0.5526], ["C", 0.5, 0.1667, 0.5526], ["C", 0.6667, 0.5, 0.5526], ["C", 0.8333, 0.8333, 0.5526], ["C", 0.6667, 1.0, 0.5526], ["C", 0.8333, 0.3333, 0.5526], ["C", 0.0, 0.6667, 0.5526], ["C", 0.0, 0.1667, 0.5526], ["Si", 0.1667, 0.5, 0.5094], ["Si", 0.3333, 0.8333, 0.5094], ["Si", 0.1667, 1.0, 0.5094], ["Si", 0.3333, 0.3333, 0.5094], ["Si", 0.5, 0.6667, 0.5094], ["Si", 0.5, 0.1667, 0.5094], ["Si", 0.6667, 0.5, 0.5094], ["Si", 0.8333, 0.8333, 0.5094], ["Si", 0.6667, 1.0, 0.5094], ["Si", 0.8333, 0.3333, 0.5094], ["Si", 0.0, 0.6667, 0.5094], ["Si", 0.0, 0.1667, 0.5094], ["C", 0.1667, 0.6667, 0.4951], ["C", 0.3333, 0.0, 0.4951], ["C", 0.1667, 0.1667, 0.4951], ["C", 0.3333, 0.5, 0.4951], ["C", 0.5, 0.8333, 0.4951], ["C", 0.5, 0.3333, 0.4951], ["C", 0.6667, 0.6667, 0.4951], ["C", 0.8333, 0.0, 0.4951], ["C", 0.6667, 0.1667, 0.4951], ["C", 0.8333, 0.5, 0.4951], ["C", 0.0, 0.8333, 0.4951], ["C", 0.0, 0.3333, 0.4951], ["Si", 0.1667, 0.6667, 0.4521], ["Si", 0.3333, 0.0, 0.4521], ["Si", 0.1667, 0.1667, 0.4521], ["Si", 0.3333, 0.5, 0.4521], ["Si", 0.5, 0.8333, 0.4521], ["Si", 0.5, 0.3333, 0.4521], ["Si", 0.6667, 0.6667, 0.4521], ["Si", 0.8333, 0.0, 0.4521], ["Si", 0.6667, 0.1667, 0.4521], ["Si", 0.8333, 0.5, 0.4521], ["Si", 0.0, 0.8333, 0.4521], ["Si", 0.0, 0.3333, 0.4521], ["C", 1.0, 0.5, 0.4379], ["C", 0.1667, 0.8333, 0.4379], ["C", 0.0, 0.0, 0.4379], ["C", 0.1667, 0.3333, 0.4379], ["C", 0.3333, 0.6667, 0.4379], ["C", 0.3333, 0.1667, 0.4379], ["C", 0.5, 0.5, 0.4379], ["C", 0.6667, 0.8333, 0.4379], ["C", 0.5, 1.0, 0.4379], ["C", 0.6667, 0.3333, 0.4379], ["C", 0.8333, 0.6667, 0.4379], ["C", 0.8333, 0.1667, 0.4379], ["Si", 1.0, 0.5, 0.3947], ["Si", 0.1667, 0.8333, 0.3947], ["Si", 0.0, 0.0, 0.3947], ["Si", 0.1667, 0.3333, 0.3947], ["Si", 0.3333, 0.6667, 0.3947], ["Si", 0.3333, 0.1667, 0.3947], ["Si", 0.5, 0.5, 0.3947], ["Si", 0.6667, 0.8333, 0.3947], ["Si", 0.5, 1.0, 0.3947], ["Si", 0.6667, 0.3333, 0.3947], ["Si", 0.8333, 0.6667, 0.3947], ["Si", 0.8333, 0.1667, 0.3947], ["C", 0.1667, 0.6667, 0.3804], ["C", 0.3333, 0.0, 0.3804], ["C", 0.1667, 0.1667, 0.3804], ["C", 0.3333, 0.5, 0.3804], ["C", 0.5, 0.8333, 0.3804], ["C", 0.5, 0.3333, 0.3804], ["C", 0.6667, 0.6667, 0.3804], ["C", 0.8333, 0.0, 0.3804], ["C", 0.6667, 0.1667, 0.3804], ["C", 0.8333, 0.5, 0.3804], ["C", 0.0, 0.8333, 0.3804], ["C", 0.0, 0.3333, 0.3804], ["H", 0.1667, 0.6667, 0.356], ["H", 0.3333, 0.0, 0.356], ["H", 0.1667, 0.1667, 0.356], ["H", 0.3333, 0.5, 0.356], ["H", 0.5, 0.8333, 0.356], ["H", 0.5, 0.3333, 0.356], ["H", 0.6667, 0.6667, 0.356], ["H", 0.8333, 0.0, 0.356], ["H", 0.6667, 0.1667, 0.356], ["H", 0.8333, 0.5, 0.356], ["H", 0.0, 0.8333, 0.356], ["H", 0.0, 0.3333, 0.356], ["Si", 0.0044, 0.4992, 0.9983], ["Si", 0.1695, 0.8299, 1.0], ["Si", 0.003, 0.9988, 0.9988], ["Si", 0.1695, 0.3338, 0.9998], ["Si", 0.3379, 0.6656, 1.0], ["Si", 0.3368, 0.1655, 0.0004], ["Si", 0.5014, 0.4972, 0.9986], ["Si", 0.6687, 0.8331, 0.0001], ["Si", 0.5046, 0.9997, 0.0013], ["Si", 0.6704, 0.3328, 0.0008], ["Si", 0.8342, 0.6658, 0.9991], ["Si", 0.8372, 0.1684, 0.9996], ["C", 0.1701, 0.666, 0.0141], ["C", 0.3347, 0.9984, 0.014], ["C", 0.1697, 0.1656, 0.0137], ["C", 0.3364, 0.4986, 0.014], ["C", 0.5038, 0.833, 0.0145], ["C", 0.5024, 0.3316, 0.014], ["C", 0.668, 0.6659, 0.0135], ["C", 0.8361, 0.9994, 0.0136], ["C", 0.6701, 0.1673, 0.0147], ["C", 0.8361, 0.5007, 0.0135], ["C", 0.0024, 0.8317, 0.0133], ["C", 0.0035, 0.3334, 0.0143], ["Si", 0.1669, 0.6662, 0.057], ["Si", 0.3331, 0.9996, 0.0573], ["Si", 0.167, 0.1663, 0.0571], ["Si", 0.3338, 0.4996, 0.057], ["Si", 0.5008, 0.833, 0.0574], ["Si", 0.5002, 0.333, 0.0572], ["Si", 0.6666, 0.6664, 0.0569], ["Si", 0.8339, 0.9999, 0.057], ["Si", 0.6676, 0.167, 0.0575], ["Si", 0.834, 0.5003, 0.0569], ["Si", 0.0002, 0.8328, 0.0569], ["Si", 0.0007, 0.3335, 0.057], ["C", 0.1667, 0.5, 0.0716], ["C", 0.3333, 0.8333, 0.0716], ["C", 0.1667, 1.0, 0.0716], ["C", 0.3333, 0.3333, 0.0716], ["C", 0.5, 0.6667, 0.0716], ["C", 0.5, 0.1667, 0.0716], ["C", 0.6667, 0.5, 0.0716], ["C", 0.8333, 0.8333, 0.0716], ["C", 0.6667, 1.0, 0.0716], ["C", 0.8333, 0.3333, 0.0716], ["C", 0.0, 0.6667, 0.0716], ["C", 0.0, 0.1667, 0.0716], ["Si", 0.1667, 0.5, 0.1147], ["Si", 0.3333, 0.8333, 0.1147], ["Si", 0.1667, 1.0, 0.1147], ["Si", 0.3333, 0.3333, 0.1147], ["Si", 0.5, 0.6667, 0.1147], ["Si", 0.5, 0.1667, 0.1147], ["Si", 0.6667, 0.5, 0.1147], ["Si", 0.8333, 0.8333, 0.1147], ["Si", 0.6667, 1.0, 0.1147], ["Si", 0.8333, 0.3333, 0.1147], ["Si", 0.0, 0.6667, 0.1147], ["Si", 0.0, 0.1667, 0.1147], ["C", 0.1667, 0.6667, 0.129], ["C", 0.3333, 0.0, 0.129], ["C", 0.1667, 0.1667, 0.129], ["C", 0.3333, 0.5, 0.129], ["C", 0.5, 0.8333, 0.129], ["C", 0.5, 0.3333, 0.129], ["C", 0.6667, 0.6667, 0.129], ["C", 0.8333, 0.0, 0.129], ["C", 0.6667, 0.1667, 0.129], ["C", 0.8333, 0.5, 0.129], ["C", 0.0, 0.8333, 0.129], ["C", 0.0, 0.3333, 0.129], ["Si", 0.1667, 0.6667, 0.172], ["Si", 0.3333, 0.0, 0.172], ["Si", 0.1667, 0.1667, 0.172], ["Si", 0.3333, 0.5, 0.172], ["Si", 0.5, 0.8333, 0.172], ["Si", 0.5, 0.3333, 0.172], ["Si", 0.6667, 0.6667, 0.172], ["Si", 0.8333, 0.0, 0.172], ["Si", 0.6667, 0.1667, 0.172], ["Si", 0.8333, 0.5, 0.172], ["Si", 0.0, 0.8333, 0.172], ["Si", 0.0, 0.3333, 0.172], ["C", 1.0, 0.5, 0.1862], ["C", 0.1667, 0.8333, 0.1862], ["C", 0.0, 0.0, 0.1862], ["C", 0.1667, 0.3333, 0.1862], ["C", 0.3333, 0.6667, 0.1862], ["C", 0.3333, 0.1667, 0.1862], ["C", 0.5, 0.5, 0.1862], ["C", 0.6667, 0.8333, 0.1862], ["C", 0.5, 1.0, 0.1862], ["C", 0.6667, 0.3333, 0.1862], ["C", 0.8333, 0.6667, 0.1862], ["C", 0.8333, 0.1667, 0.1862], ["Si", 1.0, 0.5, 0.2294], ["Si", 0.1667, 0.8333, 0.2294], ["Si", 0.0, 0.0, 0.2294], ["Si", 0.1667, 0.3333, 0.2294], ["Si", 0.3333, 0.6667, 0.2294], ["Si", 0.3333, 0.1667, 0.2294], ["Si", 0.5, 0.5, 0.2294], ["Si", 0.6667, 0.8333, 0.2294], ["Si", 0.5, 1.0, 0.2294], ["Si", 0.6667, 0.3333, 0.2294], ["Si", 0.8333, 0.6667, 0.2294], ["Si", 0.8333, 0.1667, 0.2294], ["C", 0.1667, 0.6667, 0.2437], ["C", 0.3333, 0.0, 0.2437], ["C", 0.1667, 0.1667, 0.2437], ["C", 0.3333, 0.5, 0.2437], ["C", 0.5, 0.8333, 0.2437], ["C", 0.5, 0.3333, 0.2437], ["C", 0.6667, 0.6667, 0.2437], ["C", 0.8333, 0.0, 0.2437], ["C", 0.6667, 0.1667, 0.2437], ["C", 0.8333, 0.5, 0.2437], ["C", 0.0, 0.8333, 0.2437], ["C", 0.0, 0.3333, 0.2437], ["H", 0.1667, 0.6667, 0.2681], ["H", 0.3333, 0.0, 0.2681], ["H", 0.1667, 0.1667, 0.2681], ["H", 0.3333, 0.5, 0.2681], ["H", 0.5, 0.8333, 0.2681], ["H", 0.5, 0.3333, 0.2681], ["H", 0.6667, 0.6667, 0.2681], ["H", 0.8333, 0.0, 0.2681], ["H", 0.6667, 0.1667, 0.2681], ["H", 0.8333, 0.5, 0.2681], ["H", 0.0, 0.8333, 0.2681], ["H", 0.0, 0.3333, 0.2681], ["Hf", 0.1021, 0.0887, 0.8144], ["O", 0.9988, 0.9954, 0.6607], ["O", 0.1871, 0.5366, 0.8942], ["O", 0.1515, 0.827, 0.6618], ["O", 0.7445, 0.7899, 0.8444], ["Hf", 0.3113, 0.4074, 0.6966], ["Hf", 0.6392, 0.1384, 0.8712], ["N", 0.0056, 0.4986, 0.9598], ["O", 0.0818, 0.9823, 0.8543], ["O", 0.343, 0.2906, 0.9022], ["O", 0.4278, 0.5947, 0.8398], ["O", 0.087, 0.4366, 0.8311], ["Sc", 0.48, 0.473, 0.8711], ["O", 0.3427, 0.1646, 0.961], ["O", 0.8462, 0.8387, 0.7188], ["O", 0.2887, 0.7636, 0.7283], ["Sc", 0.7072, 0.2269, 0.7474], ["O", 0.1075, 0.236, 0.715], ["O", 0.35, 0.8194, 0.909], ["O", 0.9386, 0.4439, 0.7813], ["O", 0.2453, 0.5834, 0.7792], ["O", 0.5165, 0.1029, 0.7286], ["Sc", 0.1889, 0.6281, 0.935], ["Sc", 0.0667, 0.5606, 0.744], ["N", 0.6107, 0.4639, 0.8349], ["Hf", 0.0167, 0.8668, 0.6892], ["O", 0.6934, 0.5402, 0.7159], ["O", 0.1896, 0.9937, 0.9126], ["O", 0.6758, 0.8342, 0.9612], ["O", 0.8683, 0.3855, 0.7204], ["O", 0.8394, 0.6804, 0.663], ["Hf", 0.9977, 0.8098, 0.9315], ["Sc", 0.2718, 0.4332, 0.8116], ["Hf", 0.979, 0.3019, 0.6922], ["O", 0.3736, 0.2873, 0.7243], ["Hf", 0.1278, 0.638, 0.8093], ["O", 0.9986, 0.6789, 0.7155], ["Sc", 0.4439, 0.2569, 0.8105], ["O", 0.8336, 0.8237, 0.91], ["O", 0.745, 0.2469, 0.8293], ["Hf", 0.1667, 0.1772, 0.9352], ["N", 0.4935, 0.008, 0.6643], ["Hf", 0.4251, 0.7165, 0.7511], ["N", 0.7635, 0.6234, 0.7822], ["N", 0.5118, 0.4899, 0.9597], ["Hf", 0.4009, 0.7411, 0.8716], ["O", 0.8351, 0.6779, 0.9609], ["O", 0.11, 0.2567, 0.7852], ["Hf", 0.2914, 0.1185, 0.8721], ["Hf", 0.6272, 0.6485, 0.8129], ["Hf", 0.3699, 0.9824, 0.9326], ["N", 0.6548, 0.3305, 0.6652], ["Hf", 0.6308, 0.6591, 0.9314], ["O", 0.4443, 0.4672, 0.7868], ["Sc", 0.6514, 0.9947, 0.6855], ["O", 0.0227, 0.6661, 0.9056], ["N", 0.8346, 0.1695, 0.9607], ["O", 0.6723, 0.3311, 0.9623], ["O", 0.968, 0.974, 0.7694], ["Hf", 0.872, 0.9661, 0.8681], ["O", 0.602, 0.8532, 0.7223], ["Hf", 0.5227, 0.3322, 0.9331], ["Sc", 0.5972, 0.9651, 0.8082], ["Hf", 0.7844, 0.9601, 0.7486], ["O", 0.1738, 0.3248, 0.9625], ["Sc", 0.3156, 0.9506, 0.7544], ["O", 0.8319, 0.1617, 0.6606], ["O", 0.8133, 0.1211, 0.7193], ["N", 0.5455, 0.933, 0.852], ["O", 0.7459, 0.0351, 0.8949], ["O", 0.3214, 0.1771, 0.6619], ["Sc", 0.5492, 0.4551, 0.7493], ["O", 0.103, 0.75, 0.7741], ["N", 0.2707, 0.0975, 0.7829], ["O", 0.1722, 0.8288, 0.9611], ["O", 0.3441, 0.6669, 0.9633], ["N", 0.0062, 0.9978, 0.9591], ["O", 0.4272, 0.8929, 0.781], ["O", 0.6322, 0.4976, 0.9052], ["Sc", 0.194, 0.676, 0.6847], ["O", 0.0115, 0.1198, 0.9049], ["Sc", 0.9316, 0.7632, 0.7557], ["O", 0.8444, 0.3443, 0.8901], ["Hf", 0.0171, 0.5261, 0.8742], ["O", 0.3368, 0.6616, 0.661], ["N", 0.9175, 0.0931, 0.831], ["Hf", 0.7677, 0.4632, 0.8085], ["O", 0.154, 0.3388, 0.661], ["O", 0.1595, 0.9767, 0.7237], ["N", 0.5057, 0.1521, 0.9053], ["O", 0.5032, 0.652, 0.8977], ["O", 0.4852, 0.5048, 0.6641], ["Hf", 0.1793, 0.1506, 0.7474], ["Hf", 0.818, 0.4956, 0.6872], ["O", 0.2288, 0.7202, 0.8471], ["Sc", 0.8433, 0.3393, 0.9377], ["N", 0.454, 0.5705, 0.7251], ["Hf", 0.8294, 0.0155, 0.9356], ["O", 0.6651, 0.836, 0.6619], ["O", 0.5028, 0.0003, 0.9645], ["N", 0.9957, 0.4934, 0.6648], ["O", 0.6153, 0.316, 0.776], ["N", 0.2807, 0.2613, 0.838], ["O", 0.6221, 0.8093, 0.7812], ["Hf", 0.9259, 0.2587, 0.8087], ["O", 0.1578, 0.4913, 0.7118], ["Sc", 0.471, 0.1649, 0.6865], ["Sc", 0.633, 0.6806, 0.6957], ["O", 0.7625, 0.1106, 0.7769], ["O", 0.9464, 0.5833, 0.8348], ["O", 0.4499, 0.1345, 0.8454]]}, "definitions": "The barrier for holes is the channel's valence edge less the insulator's, and that for electrons is the insulator's conduction edge less the channel's. By our own rule, the glass's valence edge passes over one filled level for every 20 anions, which in oxides usually puts it 0.2 to 0.7 eV under the highest, and with nitrogen can put it further. Its conduction edge passes over up to as many empty levels that are spread over fewer than ten atoms.", "run_times": ["r²SCAN and HSE06 on the channel's crystal (8 atoms): 8 s on 16 vCPUs (Intel Xeon).", "melt, quench and vibrations of the glass with PET-MAD, 6 runs (105 atoms): 1,985 to 2,296 s each on 4 vCPUs (AMD EPYC).", "r²SCAN relaxation of the glass in the DFT code, 6 runs (105 atoms): 165 to 854 s each on 16 vCPUs (AMD EPYC, Intel Xeon).", "levels of the glass in the DFT code, once with HSE06 and twice with dielectric-dependent PBE0, 6 runs (105 atoms): 443 to 799 s each on 16 vCPUs (AMD EPYC, Intel Xeon).", "melt and quench of the insulator on the channel with PET-MAD, 10 runs (279 atoms): 858 to 1,292 s each on 16 vCPUs (AMD EPYC, Intel Xeon).", "r²SCAN relaxation of the stack in the DFT code, 10 runs (375 atoms): 263 to 704 s each on 16 vCPUs (AMD EPYC, Intel Xeon)."]}